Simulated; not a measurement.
{"formula": "Mg2VRh5B2", "space_group": "P4/mbm", "property": "surface energy and work function", "of": {"face": "(3 1 0)", "terminations": ["Mg, with Mg at 0.17 Å and B at 0.31 Å beneath it as cut", "V2Rh2B2, with Mg at 0.44 Å beneath it as cut"]}, "method": {"name": "r²SCAN on a slab", "program": "dft", "known_error": "In our r²SCAN tests on four faces of Fe and Ni, work functions were 0.25 to 1.0 eV too low, and Fe's mean surface energy matched measurement; other magnets' are untested."}, "notes": ["The slab was started in the crystal's magnetic order, and no other was tried at the face.", "The surface stress is rough: in our test on one face of a metal, it went from 0.8 to 1.9 N/m with the mesh and the thickness.", "The moments are sizes, for each element's outermost atoms, however deep those lie. Each is within a sphere whose radius is about 0.4 of its atom's shortest bond, so a change in that bond at the face changes the value by that alone.", "The slab's two sides differ, so its energy and stress are their means, and any pair of numbers is in the order of the terminations.", "The slab is bare and stoichiometric. A learned potential (PET-OMat) chose its cut and starting positions, from which r²SCAN relaxed it, with its middle held. A reconstruction may have been missed, and no other thickness was tried.", "The remaining notes are on the crystal's structure and ground state.", "r²SCAN can give a metal moments that are too large, or that the real one lacks, and can choose the wrong order."], "caution": "Some of these results are doubtful; see the notes after them.", "values": {"mean_surface_energy_J_per_m2": 2.16, "work_function_eV": [4.45, 4.56], "mean_tensile_surface_stress_averaged_over_directions_N_per_m": 0.9, "outer_atoms_move_out_from_slab_middle_A": [{"Mg": -0.2}, {"B": -0.3, "Rh": -0.22, "V": 0.08}], "moment_within_spheres_of_topmost_atoms_μB": [{"V": 0.02}, {"V": 2.0}], "their_moment_within_spheres_in_the_crystal_μB": [{"V": 0.66}, {"V": 0.66}]}, "structure": {"cell": {"a": 9.364, "c": 2.897}, "sites": [["Mg", "4g", 0.1765, 0.6765, 0], ["V", "2a", 0, 0, 0], ["Rh", "2c", 0, 0.5, 0.5], ["Rh", "8j", 0.071, 0.2149, 0.5], ["B", "4g", 0.3761, 0.8761, 0]], "relaxed_in": "r²SCAN", "starting_structure": "a calculated one from the Materials Cloud three-dimensional crystals database, as copied in the data set Massive Atomic Diversity", "slab": {"atoms": 80, "thickness_A": 11.8, "surface_cell": {"a": 2.9, "b": 29.61, "gamma": 90.0}}}, "ground_state": {"method": "r²SCAN", "program": "dft", "energy_above_hull_meV_per_atom": 4, "magnetic_order": "antiferromagnetic", "kind_of_order_is_decided_in_this_method": false}, "notes_on_the_results": {"notes": ["The final run, on a finer mesh than the relaxation's, leaves forces of up to 0.10 eV/Å, so the moves are rough.", "The cut breaks 23.3 Mg–Rh (2.75 to 2.92 Å), 14.0 Rh–Rh (2.75 to 3.00 Å), 10.5 Mg–B (2.64 to 2.86 Å), 9.3 Rh–B (2.15 to 2.19 Å) and 7.0 V–Rh (2.57 Å) bonds per nm², for the two new faces together.", "Another cut of this face gives 2.19 J/m², as the mean of its two sides.", "The remaining notes are on the crystal's structure and ground state.", "The magnetic order is undecided, since the lowest states are too close to rank with confidence."]}, "run_times": {"this_property": ["The learned potential PET-OMat, first guess at the structure, which DFT may not use (40 atoms): 10 s on 4 vCPUs (Intel Xeon).", "The learned potential PET-OMat, screening and relaxations of candidate slabs, 3 runs (at most 96 atoms): from 69 s to 2.4 min (both of those: 1 face) on 16 vCPUs, summing to 5.5 min.", "r²SCAN relaxation in a fixed cell (80 atoms, 26 k-points, spin-polarised, cell with vacuum, 5 steps): 7.7 min on 16 vCPUs (AMD EPYC).", "r²SCAN relaxation in a fixed cell (80 atoms, 21 k-points, spin-polarised, cell with vacuum, 7 steps): 15 s on one H100 GPU.", "r²SCAN single point, 3 runs (spin-polarised): from 7.0 min (40 atoms, 418 k-points) to 9.6 min (80 atoms, 57 k-points, cell with vacuum) on 16 vCPUs, summing to 24 min.", "r²SCAN single point, 2 runs (spin-polarised): 7 s (40 atoms, 399 k-points) and 11 s (80 atoms, 250 k-points) on one H100 GPU.", "r²SCAN relaxation in a fixed cell, 4 runs (spin-polarised, cell with vacuum): from 67 s (40 atoms, 39 k-points, 5 steps) to 34 min (80 atoms, 26 k-points, 8 steps) on 16 vCPUs (AMD EPYC), summing to 51 min.", "r²SCAN single point, 5 runs (spin-polarised): from 2.1 min (40 atoms, 475 k-points) to 15 min (80 atoms, 38 k-points, cell with vacuum) on 16 vCPUs, summing to 32 min.", "Together these used 32 vCPU-hours and 33 s of an H100.", "These runs were for 6 cuts of its faces together."]}}